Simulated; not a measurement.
{"formula": "Rb2NaReO4", "space_group": "I-4", "property": "effective masses", "method": {"name": "r²SCAN without spin–orbit coupling or phonons, as the bare bands' conductivity masses, averaged over each edge's carriers at 300 K", "program": "The DFT code and BoltzTraP2 26.3.1", "known_error": "We have no test on bands as narrow as its holes', whose masses depend strongly on the functional, and whose real carriers often hop as small polarons, while in our tests the electrons' masses of 12 semiconductors were 8% off HSE06's."}, "notes": ["A carrier's mass is the harmonic mean over directions.", "The distance to the next band is the least at one k-point, among the states within 0.1 eV of the edge.", "Coordinates of k are in the reciprocal axes of the conventional cell.", "The remaining notes are on the crystal's structure and ground state.", "The gap in r²SCAN is typically 20 to 30% too narrow, by our tests."], "values": {"electron_mass_mₑ": 1.8, "electron_masses_by_direction_mₑ": {"in the ab plane": 1.4, "along c": 3.8}, "electron_density_of_states_mass_mₑ": 1.8, "effective_density_of_conduction_states_at_300_K_per_cm3": 6.1e+19, "conduction_bottom_at": "zone-boundary point k = (0, 0, 1)", "distance_to_the_next_conduction_band_eV": 0.38, "hole_mass_mₑ": 6.4, "hole_masses_by_direction_mₑ": {"in the ab plane": 17, "along c": 2.8}, "hole_density_of_states_mass_mₑ": 15, "effective_density_of_valence_states_at_300_K_per_cm3": 1.5e+21, "valence_top_at": "zone-boundary point k = (0.5, 0.5, 0.5)", "distance_to_the_next_valence_band_eV": 2.17}, "structure": {"cell": {"a": 6.268, "c": 7.555}, "sites": [["Rb", "2a", 0, 0, 0], ["Rb", "2c", 0, 0.5, 0.25], ["Na", "2b", 0, 0, 0.5], ["Re", "2d", 0, 0.5, 0.75], ["O", "8g", 0.145, 0.2633, 0.6808]], "relaxed_in": "r²SCAN", "starting_structure": "a calculated one from the Alexandria database"}, "ground_state": {"method": "r²SCAN", "program": "dft", "energy_above_hull_meV_per_atom": 36, "magnetic_order": "none"}, "run_times": {"this_property": ["r²SCAN single point with band energies, 2 runs (8 atoms, 4×4×4 k-mesh): 13 s (bands at 67 k-points) and 16 s (bands at 52 k-points) on 4 vCPUs (Intel Xeon).", "r²SCAN single point with band energies, 3 runs (8 atoms, 4×4×4 k-mesh): from 8 s to 14 s (both of those: bands at 320 k-points) on 16 vCPUs (Intel Xeon), summing to 32 s.", "BoltzTraP2, band interpolation and Boltzmann transport (8 atoms, 4 bands, 366 irreducible k-points): 6 s on 4 vCPUs (Intel Xeon).", "Together these used 11 vCPU-minutes."]}}